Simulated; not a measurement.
{"formula": "Sr2ZnBiAs", "space_group": "P2_1/m", "property": "phonon spectrum", "method": {"name": "harmonic phonons by finite displacements in r²SCAN+rVV10", "program": "The DFT code for the forces and phonopy 4.13 for the interpolation, with our own scripts for the force constants and sums", "known_error": "In our tests of r²SCAN on insulators without moments, the highest optical frequency at Γ, without any longitudinal shift, was typically 1.3% from the measured one (91 crystals) and the entropy at 298 K 1.2% (62), with nine in ten within about 6 and 4%, but one soft polar mode was 30% too low."}, "notes": ["The force constants are from frozen waves at 8 distinct wavevectors, on a superlattice that is at least 9 Å across.", "The LO–TO splitting is from Born charges and ε∞ found by perturbation theory with r²SCAN.", "The optical frequencies at Γ are without the shift of the longitudinal modes.", "On a superlattice under 10 Å across the displacements may be off by 5% or more, since it has few of the long waves on which they rest.", "The sums over the modes are given whether or not the crystal survives to each temperature, and leave out anharmonicity and thermal expansion.", "An instability between the calculated wavevectors could be missed, as could a weak one to a uniform strain.", "The Debye temperature is that of a Debye spectrum with the same mean frequency, and can lie far from the usual one, which rests on the sound waves.", "The dispersion's lines are in the reciprocal axes of the conventional cell, and run from Γ up to the wave that doubles the primitive cell. A point with * is interpolated, which is least sure for the lowest branches, and can make a real mode imaginary. At ζ = 0 the longitudinal modes have their shift for that direction. On a superlattice under 10 Å across, a low mode with * can be off by half or more, as one was in our test of HfVGe.", "Wavevectors q are in the reciprocal axes of the conventional cell.", "The vibrations are calculated without spin–orbit coupling, which can shift them with such heavy atoms.", "The remaining notes are on the crystal's structure and ground state.", "Without spin–orbit coupling, the gap in r²SCAN+rVV10 of a compound of Pb, Bi or Po can be far wider than the real one, as it is in PbTe and Bi₂Te₃.", "With spin–orbit coupling a gap in r²SCAN+rVV10 is usually too narrow, so it needn't be nearer the real one than the gap without."], "structure": {"cell": {"a": 7.661, "b": 4.526, "c": 9.464, "beta": 106.24}, "sites": [["Sr", "2e", 0.1942, 0.25, 0.3977], ["Sr", "2e", 0.231, 0.25, 0.9727], ["Zn", "2e", 0.5136, 0.25, 0.7357], ["Bi", "2e", 0.6953, 0.25, 0.302], ["As", "2e", 0.8309, 0.25, 0.823]], "relaxed_in": "r²SCAN+rVV10", "starting_structure": "a calculated one from the Alexandria database"}, "values": {"has_imaginary_modes": false, "highest_frequency_cm-1": 277, "optical_frequencies_at_gamma_cm-1": [35, 43, 48, 58, 59, 65, 68, 74, 85, 85, 95, 95, 100, 104, 104, 124, 142, 142, 146, 147, 152, 155, 160, 160, 164, 261, 268], "highest_longitudinal_frequency_at_gamma_cm-1": 277, "frequencies_at_zone_boundary_cm-1": {"q = (1/2, 0, 0)": [21, 31, 33, 40, 47, 52, 52, 62, 66, 70, 80, 81, 85, 94, 98, 102, 102, 107, 127, 138, 141, 142, 148, 153, 155, 162, 162, 164, 273, 274], "q = (0, 0, 1/2)": [21, 30, 36, 36, 50, 51, 58, 59, 60, 62, 71, 77, 86, 88, 100, 102, 102, 103, 131, 134, 143, 143, 150, 152, 162, 162, 172, 175, 264, 268], "q = (1/2, 0, 1/2)": [36, 39, 42, 44, 46, 51, 52, 59, 60, 66, 73, 82, 87, 92, 101, 101, 104, 105, 130, 133, 142, 142, 145, 153, 160, 161, 163, 166, 271, 275], "q = (1/2, 1/2, 1/2)": [37, 37, 54, 54, 56, 56, 70, 70, 79, 79, 88, 88, 92, 92, 103, 103, 110, 110, 126, 126, 146, 146, 149, 149, 158, 158, 172, 172, 259, 259], "q = (1/2, 1/2, 0)": [38, 38, 51, 51, 58, 58, 69, 69, 78, 78, 87, 87, 89, 89, 100, 100, 112, 112, 126, 126, 143, 143, 154, 154, 162, 162, 172, 172, 259, 259], "q = (0, 1/2, 0)": [51, 51, 52, 52, 60, 60, 65, 65, 76, 76, 87, 87, 90, 90, 102, 102, 113, 113, 123, 123, 146, 146, 151, 151, 154, 154, 173, 173, 261, 261], "q = (0, 1/2, 1/2)": [53, 53, 54, 54, 59, 59, 64, 64, 76, 76, 90, 90, 95, 95, 103, 103, 105, 105, 123, 123, 143, 143, 152, 152, 155, 155, 173, 173, 261, 261]}, "dispersion_cm-1": {"(ζ, 0, 0)": {"ζ = 0": [0, 0, 0, 35, 43, 48, 58, 64, 65, 68, 77, 85, 93, 95, 98, 100, 103, 104, 124, 142, 142, 147, 148, 153, 157, 160, 160, 164, 268, 277], "ζ = 1/4*": [14, 20, 34, 36, 45, 48, 54, 55, 69, 69, 80, 84, 90, 95, 96, 100, 103, 105, 125, 142, 142, 143, 148, 154, 156, 161, 161, 163, 270, 276], "ζ = 1/2": [21, 31, 33, 40, 47, 52, 52, 62, 66, 70, 80, 81, 85, 94, 98, 102, 102, 107, 127, 138, 141, 142, 148, 153, 155, 162, 162, 164, 273, 274]}, "(0, ζ, 0)": {"ζ = 0": [0, 0, 0, 35, 43, 48, 58, 59, 65, 69, 74, 85, 85, 95, 95, 100, 103, 104, 124, 142, 146, 147, 149, 152, 155, 160, 164, 182, 261, 268], "ζ = 1/4*": [36, 39, 45, 47, 53, 57, 60, 66, 67, 74, 82, 86, 92, 92, 96, 99, 110, 113, 116, 131, 141, 144, 150, 152, 154, 157, 171, 179, 260, 265], "ζ = 1/2": [51, 51, 52, 52, 60, 60, 65, 65, 76, 76, 87, 87, 90, 90, 102, 102, 113, 113, 123, 123, 146, 146, 151, 151, 154, 154, 173, 173, 261, 261]}, "(0, 0, ζ)": {"ζ = 0": [0, 0, 0, 35, 43, 48, 58, 60, 65, 68, 79, 85, 85, 95, 97, 100, 103, 104, 124, 142, 142, 146, 147, 152, 160, 160, 164, 180, 264, 268], "ζ = 1/4*": [13, 19, 27, 39, 44, 47, 56, 60, 64, 66, 75, 82, 86, 91, 98, 101, 104, 104, 127, 140, 143, 143, 149, 151, 161, 163, 165, 179, 264, 268], "ζ = 1/2": [21, 30, 36, 36, 50, 51, 58, 59, 60, 62, 71, 77, 86, 88, 100, 102, 102, 103, 131, 134, 143, 143, 150, 152, 162, 162, 172, 175, 264, 268]}}, "density_of_states": {"bin_width_cm-1": 20, "percent_of_modes": [0, 5, 16, 13, 15, 11, 6, 18, 8, 0, 0, 0, 1, 6]}, "mean_frequency_cm-1": 111, "mean_frequency_by_element_cm-1": {"Sr": 102, "Zn": 135, "Bi": 69, "As": 148}, "debye_temperature_of_the_mean_frequency_K": 213, "widest_gap_cm-1": 77, "branch_groups": [{"branches": 28, "range_cm-1": [0, 182], "kinetic_energy_percent": {"Sr": 43, "Bi": 21, "As": 18, "Zn": 18}}, {"branches": 2, "range_cm-1": [259, 277], "kinetic_energy_percent": {"Zn": 50, "As": 48}}], "zero_point_energy_meV_per_atom": 20.7, "vibrational_free_energy_meV_per_atom": {"50 K": 19, "100 K": 12, "200 K": -17, "298 K": -58, "600 K": -226, "1000 K": -510}, "vibrational_entropy_J_per_K_mol_atoms": {"50 K": 8.2, "100 K": 19.6, "200 K": 34.8, "298 K": 44.3, "600 K": 61.5, "1000 K": 74.2}, "isochoric_heat_capacity_J_per_K_mol_atoms": {"50 K": 12.7, "100 K": 19.9, "200 K": 23.4, "298 K": 24.2, "600 K": 24.8, "1000 K": 24.9}, "isochoric_specific_heat_at_298_K_J_per_g_K": 0.231, "mean_on_site_force_constant_N_per_m": {"Sr": 61, "Zn": 88, "Bi": 73, "As": 116}, "rms_displacement_along_one_axis_at_298_K_Å": {"Sr": 0.122, "Zn": 0.126, "Bi": 0.116, "As": 0.11}, "rms_displacement_along_one_axis_at_0_K_Å": {"Sr": 0.048, "Zn": 0.051, "Bi": 0.038, "As": 0.045}, "rms_displacement_by_axis_at_298_K_Å": {"Sr": {"a": 0.141, "b": 0.108, "c": 0.115}, "Zn": {"a": 0.118, "b": 0.124, "c": 0.139}, "Bi": {"a": 0.124, "b": 0.099, "c": 0.127}, "As": {"a": 0.115, "b": 0.103, "c": 0.118}}}, "ground_state": {"method": "r²SCAN+rVV10", "program": "dft", "energy_above_hull_meV_per_atom": 29, "magnetic_order": "none"}, "notes_on_the_results": {"notes": ["The zone's boundary is listed only where a wave doubles the cell. The softest mode there has 52% of its kinetic energy on Bi, 31% on Sr and 16% on As, and moves the atoms mostly along c."]}, "run_times": {"this_property": ["r²SCAN+rVV10 single point, 83 runs: from 14 s (10 atoms, 192 k-points) to 1.9 min (20 atoms, 96 k-points) on 16 vCPUs, summing to 52 min.", "r²SCAN DFPT permittivity and Born charges with their ground state (10 atoms, 120 k-points, further k-points of its own for the field's response): 2.1 min on 16 vCPUs (AMD EPYC).", "phonopy, phonon spectrum and thermal properties from given force constants (10 atoms): 2 s on 4 vCPUs (Intel Xeon).", "phonopy, phonon density of states from given force constants (10 atoms): 2 s on 4 vCPUs (Intel Xeon).", "phonopy, phonon dispersion from given force constants (10 atoms): 1 s on 4 vCPUs (Intel Xeon).", "Together these used 15 vCPU-hours."]}}